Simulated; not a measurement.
{"formula": "Si3N4", "space_group": "P6_3/m", "property": "a dopant's or impurity's charge states, levels and formation energy", "of": {"defect": "As on N's site", "site": ["N", "6h", 0.3303, 0.2991, 0.25]}, "series": ["Guests on N's site in Si3N4 (P6_3/m)", "As on N's site in different crystals"], "results": {"r²SCAN": {"method": {"name": "r²SCAN supercell at one k-point, searched from several starting structures in PBEsol, corrected for its size, and set against HSE06's band edges, with the energies of the states that are stable or nearly so from a larger supercell of 168 atoms", "program": "VASP 6.6.1 for the supercells and the alignment of the band edges, and our DFT code for the host's permittivities, gap in HSE06 and competing phases, with our own scripts for the search, the relaxations and the size correction", "known_error": "As it's run here, against 16 measured levels of s and p elements on a site (12 in Si or Ge), this method was 0.09 eV off on average, or 7% of the gap (34% at worst), where guessing mid-gap is 31% off. That passed our mark. It gave no value for 2 more. The tests of the method as it's run here weren't blind: the calculation, and our rules for which values count, were refined after results on those cases had been seen, though nothing was fitted to them. Formation energies were checked only for 8 interstitial 3d metals in Si, and were 0.43 eV (16%) from measured ones on average, and mostly too low.", "formation_energies": "They are VASP's, all lowered by 0.15 eV, which is our DFT code's difference from it on single points at a charge of 0, each with its own elements. That is because VASP's PAW files here are lighter."}, "values": {"host_band_gap_in_HSE06_eV": 5.77, "stable_charges": [2, 0, -2], "further_charges_may_be_stable": true, "transition_levels": [{"charges": "+2/0", "above_valence_band_eV": 1.03, "below_conduction_band_eV": 4.74}, {"charges": "0/-2", "above_valence_band_eV": 5.01, "below_conduction_band_eV": 0.76}], "formation_energy_with_fermi_level_at_valence_band_top_eV": {"+4": 2.51, "+3": 2.14, "+2": 2.08, "+1": 3.13, "0": 4.13, "-1": 9.31, "-2": 14.15}, "formation_energy_with_fermi_level_in_mid_gap_eV": 4.13, "growth_for_these_energies": {"favours_the_defect": "most", "chemical_potentials_from_elements_at_0_K_eV": {"As": -0.09, "N": -2.11}, "in_equilibrium_with": ["solid SiAs₂ from the Materials Project", "solid SiAs (structure by analogy)"]}, "capture_of_a_carrier": {"charge_before": 2, "captures": "electron", "zero_phonon_line_eV": 4.72, "relaxation_energy_eV": 1.17, "mean_phonon_energy_meV": 70, "huang_rhys_factor": 16.6, "classical_barrier_to_nonradiative_capture_eV": 2.71, "emission_peak_if_radiative_eV": 3.55, "emission_width_at_300_K_eV": 0.72}}, "bader_charges": {"method": "Bader's partition of r²SCAN's density in our DFT code, on VASP's structures and spins, in units of e. They are usually much smaller than formal charges.", "by_the_cell's_charge": {"+2": {"guest": -0.49, "atom_that_it_replaces": -2.41, "nearest_neighbours": [{"element": "Si", "count": 3, "mean_charge": 2.97, "in_the_perfect_crystal": 3.22}, {"element": "N", "count": 4, "mean_charge": -2.33, "in_the_perfect_crystal": -2.41}]}, "0": {"guest": -1.82, "atom_that_it_replaces": -2.41, "nearest_neighbours": [{"element": "Si", "count": 3, "mean_charge": 3.01, "in_the_perfect_crystal": 3.22}]}, "−2": {"guest": -1.8, "atom_that_it_replaces": -2.41, "nearest_neighbours": [{"element": "Si", "count": 3, "mean_charge": 2.61, "in_the_perfect_crystal": 3.22}]}, "−4": {"guest": -1.37, "atom_that_it_replaces": -2.41, "nearest_neighbours": [{"element": "Si", "count": 4, "mean_charge": 2.21, "in_the_perfect_crystal": 3.22}, {"element": "N", "count": 3, "mean_charge": -2.4, "in_the_perfect_crystal": -2.41}]}}}, "second_code": {"method": "Our DFT code repeated the stable states in r²SCAN as single points on VASP's structures and spins, with its own PAW files and its own energies of the elements. It then searched each for a lower electronic state, with the spin free and the atoms held. The structures, the band edges, any change in a larger supercell and any hydrogen-like estimate are taken from the first calculation, so those aren't checked.", "levels_above_valence_band": {"(+2/0)": {"VASP_eV": 1.03, "dft_eV": 1.03, "difference_as_percent_of_the_gap": 0.1}, "(0/−2)": {"VASP_eV": 5.01, "dft_eV": 4.99, "difference_as_percent_of_the_gap": -0.3}}, "formation_energy_from_the_elements_in_mid_gap": {"VASP_eV": 6.32, "dft_eV": 6.16, "difference_as_percent": -2.4}, "search_by_charge": {"+2": "It found no state more than 0.05 eV lower.", "0": "It found no state more than 0.05 eV lower.", "−2": "It found no state more than 0.05 eV lower.", "−4": "It found no state more than 0.05 eV lower."}}, "g0w0": {"method": "Our DFT code ran G₀W₀ from r²SCAN, without spin–orbit coupling, on the host's own cell, with a k-mesh of 5×2×2, and on the defect's closed shells, with the supercell's 84 sites and one k-point. A closed shell's quasiparticle gives the level with the atoms held, and our own code corrects that for the cell's size, taking its charge as a point. VASP's energy of the relaxation that follows is added where an electron leaves, and subtracted where one arrives. A level that takes several electrons at once is the mean of its steps. These levels weren't converged in the cell's size or checked against measurements, and a d or f level can depend strongly on the functional from which G₀W₀ starts.", "host's_gap_eV": 6.63, "levels": {"(+2/0)": {"r²SCAN's_level_as_percent_of_HSE06's_gap": 18, "G₀W₀'s_level_above_its_valence_band_eV": 1.14, "as_percent_of_its_gap": 17, "steps": [{"from_charge": 2, "to_charge": 1, "G₀W₀'s_level_with_the_atoms_held_eV": 2.53, "r²SCAN's_relaxation_energy_eV": 1.17, "change_in_a_larger_supercell_eV": -0.05}, {"from_charge": 0, "to_charge": 1, "G₀W₀'s_level_with_the_atoms_held_eV": 0.29, "r²SCAN's_relaxation_energy_eV": 0.71, "change_in_a_larger_supercell_eV": -0.04}]}, "(0/−2)": {"r²SCAN's_level_as_percent_of_HSE06's_gap": 87, "G₀W₀'s_level_above_its_valence_band_eV": 5.41, "as_percent_of_its_gap": 82, "steps": [{"from_charge": 0, "to_charge": -1, "G₀W₀'s_level_with_the_atoms_held_eV": 6.67, "r²SCAN's_relaxation_energy_eV": 0.9, "change_in_a_larger_supercell_eV": -0.03}, {"from_charge": -2, "to_charge": -1, "G₀W₀'s_level_with_the_atoms_held_eV": 3.38, "r²SCAN's_relaxation_energy_eV": 1.65, "change_in_a_larger_supercell_eV": 0.05}]}}}}, "HSE06": {"method": {"name": "HSE06 supercell at one k-point, with the atoms relaxed from where r²SCAN left them after a search in PBEsol, and corrected for its size, with r²SCAN's changes of energy in a larger supercell of 168 atoms", "program": "Our DFT code, after the semilocal runs in VASP 6.6.1, with our own scripts for the search, the relaxations and the size correction", "known_error": "As it's run here, against 18 measured levels of s and p elements on a site (13 in Si or Ge), this method was 0.08 eV off on average, or 9% of the gap (36% at worst), and mostly too high, where guessing mid-gap is 32% off. That passed our mark. The tests of the method as it's run here weren't blind: the calculation, and our rules for which values count, were refined after results on those cases had been seen, though nothing was fitted to them."}, "values": {"host_band_gap_eV": 5.77, "stable_charges": null, "transition_levels": [{"charges": "+2/0", "above_valence_band_eV": 0.95, "below_conduction_band_eV": 4.82}, {"charges": "0/-2", "above_valence_band_eV": 4.92, "below_conduction_band_eV": 0.85}, {"charges": "-2/-4", "above_valence_band_eV": null, "below_conduction_band_eV": null}]}}, "DD-RSH-CAM": {"method": {"name": "DD-RSH-CAM supercell at one k-point, with the atoms relaxed from where r²SCAN left them after a search in PBEsol, and corrected for its size, with r²SCAN's changes of energy in a larger supercell of 168 atoms", "program": "Our DFT code, after the semilocal runs in VASP 6.6.1, with our own scripts for the search, the relaxations and the size correction", "known_error": "As it's run here, against 16 measured levels of s and p elements on a site (13 in Si or Ge), this method was 0.10 eV off on average, or 10% of the gap (42% at worst), and mostly too high, where guessing mid-gap is 31% off. That passed our mark. It gave no value for 2 more. The tests of the method as it's run here weren't blind: the calculation, and our rules for which values count, were refined after results on those cases had been seen, though nothing was fitted to them."}, "values": {"host_band_gap_eV": 6.87, "stable_charges": null, "transition_levels": [{"charges": "+4/+3", "above_valence_band_eV": 0.28, "below_conduction_band_eV": 6.59}, {"charges": "+3/+2", "above_valence_band_eV": 0.37, "below_conduction_band_eV": 6.5}, {"charges": "+2/0", "above_valence_band_eV": 1.52, "below_conduction_band_eV": 5.35}, {"charges": "0/-2", "above_valence_band_eV": 5.63, "below_conduction_band_eV": 1.24}, {"charges": "-2/-4", "above_valence_band_eV": null, "below_conduction_band_eV": null}]}}}, "agreement": "This defect has no settled list of stable charges in HSE06 or DD-RSH-CAM, so the functionals aren't compared on those, or on whether it has donor or acceptor levels. Of the levels that can be compared, (+2/0) differs most: r²SCAN, HSE06 and DD-RSH-CAM put it 18%, 16% and 22% of the way up their gaps, and differ by 6% of the gap. Levels that aren't settled in HSE06 and DD-RSH-CAM are left out of this comparison, and may differ more. These results aren't independent: the hybrids start from r²SCAN's structures and spins, or from each other's, and try no other charge, and r²SCAN takes HSE06's band edges.", "formation_energy_from_the_elements_in_mid_gap": {"about": "The guest comes from its element at 0 K, and any atom that it replaces returns to its own, so no compound limits their chemical potentials. The Fermi level is in the middle of HSE06's gap, and each method has its own lowest charge there. The elements have r²SCAN's structures and magnetic orders in each method, but for weak moments and moves worth under 0.05 eV, and any change that r²SCAN found in a larger supercell is added in each. Unless it's noted otherwise, the r²SCAN and rev-vdW-DF2 values are VASP's, shifted by our DFT code's difference from it on single points in r²SCAN. The HSE06 value comes from the same code and supercells as its levels, with no dispersion forces. The rev-vdW-DF2 value comes from single points in VASP on r²SCAN's structures and spins, at each charge within 0.5 eV of the lowest in r²SCAN. HSE06's and rev-vdW-DF2's formation energies haven't been checked against measurements.", "r²SCAN": {"program": "VASP, shifted towards our DFT code", "charge": 0, "energy_eV": 6.16}, "HSE06": {"program": "our DFT code", "charge": 0, "energy_eV": 5.95, "by_charge_with_fermi_level_at_valence_band_top_eV": {"+2": 4.05, "0": 5.95, "−2": 15.78}}, "rev-vdW-DF2": {"program": "VASP, shifted towards our DFT code", "charge": 0, "energy_eV": 5.96}, "agreement": {"on_the_sign": "they agree", "spread_eV": 0.21, "spread_as_percent_of_the_mean_size": 3}}, "explaining_quantities": {"about": "These are for the first supercell, and the charges that came out stable, except those whose energy is only an estimate. Each functional relaxes from the last one's structure, and stops once it's predicted to gain under 8 meV more (16 in r²SCAN, after its first step), so distances may be a few hundredths of an Å off its own minimum, or still the last one's. One k-point can split bonds that should be equal, by as much as 6% for a soft centre in a narrow gap, and so a splitting of that size doesn't show a real distortion. A guest's move off its site may be false too. Orbitals are Kohn–Sham ones at the supercell's one k-point, which misses the band edges, and count from that functional's own valence-band top with no correction for the cell's charge, so they aren't transition levels. The nearest atoms needn't all be bonded.", "host_band_edges_on_r²SCAN's_structure_with_the_mean_potentials_aligned": {"r²SCAN": {"valence_band_top_eV": 0.0, "conduction_band_bottom_eV": 4.98}, "HSE06": {"valence_band_top_eV": -0.69, "conduction_band_bottom_eV": 5.08}}, "host_static_permittivity_in_r²SCAN_principal_values": [7.8, 7.8, 7.8], "r²SCAN": {"moments_and_shares": "within VASP's atomic spheres", "nearest_atoms_of_the_replaced_atom_Å": {"Si": [1.73, 1.74, 1.74]}, "by_charge": {"+2": {"nearest_atoms_Å": {"Si": [2.3, 2.33, 2.77], "N": [2.45, 2.65, 2.68, 2.76]}, "guest_off_its_site_Å": 1.25, "largest_move_of_a_host_atom_Å": 1.01, "the_cell's_moment_μB": 0, "highest_filled_orbital": {"eV": 0.12, "percent_on_the_guest": 26}, "lowest_empty_orbital": {"eV": 1.79, "percent_on_the_guest": 49}}, "0": {"nearest_atoms_Å": {"Si": [2.17, 2.18, 2.2]}, "guest_off_its_site_Å": 0.93, "largest_move_of_a_host_atom_Å": 0.44, "the_cell's_moment_μB": 0, "highest_filled_orbital": {"eV": 0.2, "percent_on_the_guest": 27}, "lowest_empty_orbital": {"eV": 5.07, "percent_on_the_guest": 6}}, "-2": {"nearest_atoms_Å": {"Si": [2.2, 2.2, 2.23]}, "guest_off_its_site_Å": 0.93, "largest_move_of_a_host_atom_Å": 0.76, "the_cell's_moment_μB": 0, "highest_filled_orbital": {"eV": 2.31, "percent_on_the_guest": 0}, "lowest_empty_orbital": {"eV": 5.05, "percent_on_the_guest": 7}}, "-4": {"is_settled": false, "nearest_atoms_Å": {"Si": [2.37, 2.43, 2.47, 2.59, 2.95], "N": [2.81, 2.88, 2.89, 2.9, 2.93]}, "guest_off_its_site_Å": 2.06, "largest_move_of_a_host_atom_Å": 0.43, "the_cell's_moment_μB": 0, "highest_filled_orbital": {"eV": 2.85, "percent_on_the_guest": 29}, "lowest_empty_orbital": {"eV": 4.16, "percent_on_the_guest": 16}}}}, "HSE06": {"moments_and_shares": "Hirshfeld's and Voronoi's, in our DFT code", "nearest_atoms_of_the_replaced_atom_Å": {"Si": [1.73, 1.74, 1.74]}, "by_charge": {"+2": {"is_settled": false, "nearest_atoms_Å": {"Si": [2.3, 2.33, 2.78], "N": [2.43, 2.64, 2.66, 2.75]}, "guest_off_its_site_Å": 1.24, "largest_move_of_a_host_atom_Å": 1.01, "the_cell's_moment_μB": 0, "highest_filled_orbital": {"eV": 0.26, "percent_on_the_guest": 25}, "lowest_empty_orbital": {"eV": 2.76, "percent_on_the_guest": 43}}, "0": {"is_settled": false, "nearest_atoms_Å": {"Si": [2.16, 2.18, 2.19]}, "guest_off_its_site_Å": 0.93, "largest_move_of_a_host_atom_Å": 0.44, "the_cell's_moment_μB": 0, "highest_filled_orbital": {"eV": 0.27, "percent_on_the_guest": 30}, "lowest_empty_orbital": {"eV": 5.85, "percent_on_the_guest": 6}}, "-2": {"is_settled": false, "nearest_atoms_Å": {"Si": [2.21, 2.22, 2.22]}, "guest_off_its_site_Å": 0.95, "largest_move_of_a_host_atom_Å": 0.76, "the_cell's_moment_μB": 0, "highest_filled_orbital": {"eV": 2.55, "percent_on_the_guest": 1}, "lowest_empty_orbital": {"eV": 5.84, "percent_on_the_guest": 6}}, "-4": {"is_settled": false, "nearest_atoms_Å": {"Si": [2.36, 2.44, 2.47, 2.58], "N": [2.82, 2.89, 2.89, 2.9, 2.94]}, "guest_off_its_site_Å": 2.05, "largest_move_of_a_host_atom_Å": 0.43, "the_cell's_moment_μB": 0, "highest_filled_orbital": {"eV": 3.14, "percent_on_the_guest": 24}, "lowest_empty_orbital": {"eV": 5.0, "percent_on_the_guest": 14}}}}, "DD-RSH-CAM": {"moments_and_shares": "Hirshfeld's and Voronoi's, in our DFT code", "nearest_atoms_of_the_replaced_atom_Å": {"Si": [1.74, 1.74, 1.74]}, "by_charge": {"+4": {"is_settled": false, "nearest_atoms_Å": {"N": [2.09, 2.11], "Si": [2.64]}, "guest_off_its_site_Å": 1.63, "largest_move_of_a_host_atom_Å": 1.04, "the_cell's_moment_μB": 0, "highest_filled_orbital": {"eV": -0.34, "percent_on_the_guest": 12}, "lowest_empty_orbital": {"eV": 3.31, "percent_on_the_guest": 33}}, "+3": {"is_settled": false, "nearest_atoms_Å": {"N": [2.3, 2.48, 2.7, 2.73], "Si": [2.46, 2.53, 2.75]}, "guest_off_its_site_Å": 1.41, "largest_move_of_a_host_atom_Å": 1.02, "the_cell's_moment_μB": 1, "moment_on_the_guest_μB": 0.33, "highest_filled_orbital": {"eV": 0.33, "percent_on_the_guest": 29}, "lowest_empty_orbital": {"eV": 2.76, "percent_on_the_guest": 33}}, "+2": {"is_settled": false, "nearest_atoms_Å": {"Si": [2.3, 2.34, 2.78], "N": [2.43, 2.65, 2.66, 2.75]}, "guest_off_its_site_Å": 1.24, "largest_move_of_a_host_atom_Å": 1.02, "the_cell's_moment_μB": 0, "highest_filled_orbital": {"eV": 0.38, "percent_on_the_guest": 26}, "lowest_empty_orbital": {"eV": 3.82, "percent_on_the_guest": 43}}, "0": {"is_settled": false, "nearest_atoms_Å": {"Si": [2.15, 2.19, 2.2]}, "guest_off_its_site_Å": 0.89, "largest_move_of_a_host_atom_Å": 0.45, "the_cell's_moment_μB": 0, "highest_filled_orbital": {"eV": 0.42, "percent_on_the_guest": 43}, "lowest_empty_orbital": {"eV": 6.95, "percent_on_the_guest": 6}}, "-2": {"is_settled": false, "nearest_atoms_Å": {"Si": [2.2, 2.21, 2.23]}, "guest_off_its_site_Å": 0.9, "largest_move_of_a_host_atom_Å": 0.76, "the_cell's_moment_μB": 0, "highest_filled_orbital": {"eV": 2.75, "percent_on_the_guest": 1}, "lowest_empty_orbital": {"eV": 6.93, "percent_on_the_guest": 7}}, "-4": {"is_settled": false, "nearest_atoms_Å": {"Si": [2.37, 2.45, 2.48, 2.58], "N": [2.81, 2.88, 2.89, 2.89, 2.93]}, "guest_off_its_site_Å": 2.04, "largest_move_of_a_host_atom_Å": 0.42, "the_cell's_moment_μB": 0, "highest_filled_orbital": {"eV": 3.44, "percent_on_the_guest": 24}, "lowest_empty_orbital": {"eV": 6.08, "percent_on_the_guest": 14}}}}}, "structure": {"host": {"relaxed_in": "r²SCAN", "relaxed_by": "our DFT code", "cell": {"a": 7.606, "c": 2.906}, "sites": [["Si", "6h", 0.1754, 0.406, 0.25], ["N", "2c", "1/3", "2/3", 0.25], ["N", "6h", 0.3303, 0.2991, 0.25]], "starting_structure": "a measured one from the Crystallography Open Database"}, "defect_in_r²SCAN": {"supercell_vectors_Å": [[3.803, -6.587, 5.812], [-7.606, 0.0, 5.812], [-3.803, -6.587, -5.812]], "the_16_nearest_atoms_from_the_guest_by_charge_Å": {"+2": [["Si", 1.64, 0.44, -1.55], ["Si", 1.61, 0.53, 1.6], ["N", -1.64, 1.23, -1.34], ["N", -1.76, 1.29, 1.52], ["N", 1.88, -1.21, 1.48], ["N", 1.97, -1.26, -1.46], ["Si", -1.67, 2.21, 0.08], ["Si", 1.91, -2.19, 0.02], ["N", -3.02, -0.8, 0.05], ["N", 0.76, 0.95, -2.93], ["N", 0.47, -3.17, 0.03], ["N", 0.74, 1.02, 3.0], ["Si", -3.07, 0.11, -1.41], ["Si", -0.79, 1.7, -2.87], ["Si", -3.09, 0.12, 1.52], ["Si", -0.84, 1.73, 2.96]], "0": [["Si", -1.39, 1.66, 0.0], ["Si", 1.48, 0.2, 1.6], ["Si", 1.48, 0.18, -1.61], ["N", -2.05, 1.11, -1.54], ["N", -2.05, 1.12, 1.53], ["N", 1.8, -1.51, 1.51], ["N", 1.8, -1.53, -1.53], ["Si", 1.7, -2.4, -0.01], ["N", 0.52, 0.66, -2.98], ["N", 0.55, 0.73, 2.97], ["N", -3.22, -1.01, -0.01], ["N", -0.86, 3.27, 0.01], ["Si", -1.04, 1.42, -2.91], ["N", 0.26, -3.4, -0.01], ["Si", -1.04, 1.46, 2.91], ["N", 3.02, 0.95, 1.47]], "-2": [["Si", 1.5, 0.15, 1.6], ["Si", 1.52, 0.13, -1.59], ["Si", -1.67, 1.47, 0.01], ["N", -1.91, 1.11, -1.75], ["N", -1.91, 1.12, 1.78], ["N", 1.86, -1.56, 1.52], ["N", 1.85, -1.58, -1.52], ["Si", 1.76, -2.45, 0.0], ["N", 0.64, 0.6, -3.01], ["N", 0.67, 0.66, 3.03], ["N", -0.85, 3.09, 0.03], ["Si", -3.09, -0.03, 1.27], ["Si", -3.1, -0.03, -1.27], ["Si", -0.9, 1.38, -3.01], ["N", -3.22, -1.25, 0.0], ["Si", -0.91, 1.42, 3.04]], "-4, not settled": [["Si", -0.34, 2.34, 0.2], ["Si", 2.07, -1.29, 0.05], ["Si", 1.74, 1.35, 1.13], ["Si", 1.98, 1.17, -1.2], ["N", 0.87, -2.67, 0.06], ["N", -2.88, 0.0, 0.06], ["N", 2.39, -0.43, 1.56], ["N", -1.43, 2.12, -1.38], ["N", 2.47, -0.5, -1.49], ["Si", -2.42, -1.7, 0.06], ["N", -1.48, 2.13, 1.59], ["N", -1.65, -2.27, -1.4], ["Si", -2.71, 0.98, -1.37], ["N", -1.65, -2.29, 1.51], ["Si", -0.03, -2.95, -1.39], ["Si", -2.73, 0.96, 1.52]]}}}, "notes": {"on all the methods": ["Charges from +4 to −4 were calculated, in a supercell of 84 atoms whose images lie 9.6 Å apart. There, at one mean-value k-point, away from Γ, VASP relaxed 193 defect structures with PBEsol, and then, with r²SCAN, the best at each charge that the defect held. A relaxation stops, often at its first step in the second functional, once it is predicted to gain under 4 meV more in the first or 8 meV in the second (16 after its first step), and that gain is counted. One that runs out of steps may have up to 50 meV left. The size correction (after Kumagai and Oba) uses a static permittivity of 7.7 to 7.8 by axis. Of the structures in PBEsol, 108 began from random distortions on the reported site, at charges of +4, +3, +2, +1, 0, −1, −2, −3 and −4. Where PBEsol left other forms near the best there, the lowest few were relaxed in r²SCAN too. Last, nine in PBEsol began from the best structure of a nearby charge. That stage, with its finds carried to nearby charges, lowered the first supercell's own state by 0.12 eV at −1 and 0.33 eV at −2. Each of two sites of N had its own search through the charges. The numbers here are for the site N2, on which the defect costs least in r²SCAN, to within 0.1 eV, in mid-gap.", "The levels on the other site are only for information, and are from r²SCAN's energies in the first supercell, counted from HSE06's valence-band top. On N1 it costs 0.71 eV more in mid-gap, and has (+2/+1) at 1.78 eV; (+1/0) at 2.51 eV; (0/−2) at 4.88 eV.", "An electron that might trap itself beside it wasn't sought.", "Only the nearest neighbours are listed, so longer bonds may be left out.", "An element's sites are numbered in the order in which the structure lists them.", "Every value leaves out spin–orbit coupling, which in r²SCAN hardly changes the host's gap.", "The host was relaxed with its symmetry kept. On a coarser k-mesh that both codes took, VASP's gap with the supercell's PAW files differs from our DFT code's in HSE06 by −0.003 eV (−0.1%), and in DD-RSH-CAM by +0.005 eV (+0.1%).", "DD-RSH-CAM's share of exact exchange comes from the electronic permittivity in r²SCAN, and wasn't made self-consistent. Fitted to the screening in the random-phase approximation on r²SCAN's bands, its inverse range is 1.46 Å⁻¹.", "The search can still miss a lower structure. In 91 settled defects of a random sample, twelve further random starting structures at each charge that they held lowered the least energy at some Fermi level by over 0.1 eV in 11, in r²SCAN's first supercell. The median of those falls was 0.4 eV (17% of the gap), and the largest 1.9 eV. Counting unstable charges too, 27 of 424 states fell by over 0.1 eV. This record's values include no such further random structures.", "At a charge of −1 and −2, the stage with random starts replaced the search's earlier state, for a gain of under 0.5 eV. That earlier state didn't go on to any larger supercell or hybrid, where it could be the lower. ", "To scale any error here, 0.1 eV is 1.7% of this crystal's gap in HSE06. The tests and other runs of ours that the methods' notes cite mostly used earlier builds of the programs."], "on r²SCAN": ["Aligned by the mean electrostatic potential, HSE06's valence-band top lies 0.69 eV below r²SCAN's, and its conduction-band bottom 0.10 eV above r²SCAN's, whose gap is 4.98 eV with the supercell's settings. Unless it is said below, a deep level stays put while those edges move, so its depth changes by that edge's shift.", "With r²SCAN, VASP also relaxed the states that are stable or nearly so in a larger supercell, of 168 atoms whose images lie 13.2 Å apart, and corrected them likewise. That changed their energies by +0.13 eV at +3, +0.06 eV at +2, +0.01 eV at +1, −0.03 eV at 0, −0.06 eV at −1, −0.01 eV at −2, +0.01 eV at −3 and +0.01 eV at −4. The results include those changes, while the structures and the relaxation that follows a capture are the first cell's. Any other charge takes the change of the nearest one that was repeated. Counting from the valence-band top, the first cell alone gave (+3/+2) at 0.01 eV; (+2/0) at 1.07 eV; (0/−2) at 5.00 eV; (−2/−4) at 5.41 eV. Not all of that is settled.", "The level (+2/0) takes more than one electron at once, but there the charge +1 lies 0.02 eV higher, so near that a negative U isn't shown. The level (0/−2) takes more than one electron at once (negative U), and there the charge −1 lies 0.17 eV higher.", "At a charge of 0, it has 3 Si at 2.17 to 2.20 Å, where N had 3 Si at 1.74 Å, and lies 0.9 Å off the site. At a charge of +2, it has 3 Si at 2.30 to 2.77 Å and 4 N at 2.45 to 2.76 Å, where N had 3 Si at 1.74 Å and 3 N at 2.81 Å, and lies 1.3 Å off the site, and one Si atom has moved 1.0 Å away from the defect's site. At a charge of −2, it has 3 Si at 2.20 to 2.23 Å, where N had 3 Si at 1.74 Å, and lies 0.9 Å off the site, and one Si atom has moved 0.8 Å away from the defect's site. At a charge of −4, it has 4 Si at 2.37 to 2.59 Å and 3 N at 2.81 to 2.89 Å, where N had 3 Si at 1.74 Å and 1 N at 2.81 Å, and lies 2.1 Å off the site.", "At a charge of +2 the defect can capture an electron from the conduction-band bottom, which frees 4.72 eV. The atoms then move, by 3.0 amu^½ Å in mass-weighted distance, and give 1.17 eV to phonons, so the emission peaks at 3.55 eV. Of that relaxation, 0.22 eV is the correction for the cell's size, mostly for the ions' polarisation beyond it. The motion and its forces are only those within the cell. By the forces that set off that motion, the phonons' mean energy is 70 meV, and so the Huang–Rhys factor is 17. That makes the band 0.67 eV wide at half its height in the cold, and 0.72 eV at 300 K. The two states' parabolas cross 2.7 eV up, which is the classical barrier to capture without light. Any error in HSE06's gap passes into these energies. This capture is at the level (+2/+1), 1.05 eV above the valence-band top and 4.72 eV below the conduction-band bottom. That isn't among the levels above, since the state at a charge of +1 misses being stable by 0.02 eV where it comes nearest. In that state, with one unpaired electron and 44% of the atoms' spin on one As, it has 3 Si at 2.22 to 2.48 Å and 2 N at 2.68 Å, where N had 3 Si at 1.74 Å and 2 N at 2.81 Å, and lies 1.0 Å off the site, and one Si atom has moved 0.8 Å away from the defect's site. Stiff modes rule the phonons' mean energy, so the Huang–Rhys factor is a lower bound. The electron is taken from its band's edge, though by this method it first traps itself in this crystal, by perhaps 0.28 eV, which would lower the zero-phonon line by as much. In our tests of an earlier version of this method in GaN, emission peaks were 0.15 to 0.9 eV too low, or 4 to 26% of its gap.", "The search stops at a charge of −4, though the defect may have room for more electrons. So a level may be missing, and the formation energy too high where the Fermi level is high.", "At a charge of −4, but for the move of the conduction-band bottom to HSE06's, electrons are bound hardly more deeply than in the perfect crystal, if at all, and may lie on the host. So that charge isn't counted. Whether a charge more negative than −2 is stable isn't known, since that turns on an energy that this method can't give.", "These numbers aren't settled, and are only for information. With the Fermi level at the valence-band top, the formation energy came out at 19.63 eV at a charge of −3 and 24.99 eV at −4. Counted from the valence-band top, the runs put the level (−2/−4) at 5.42 eV.", "N₂ is taken as no richer than at 1000 K and 1 bar, and all else is at 0 K.", "The supercell's shape and volume were held, and the strain around this As reaches its images, so the formation energies may be too high or too low.", "The size correction reaches 4.2 eV in the first supercell, so the energy at a charge of +4 and +3 is less sure. HSE06 often makes so wide a gap too narrow, by a few tenths of an eV or, in the widest, by over 2 eV, so levels may lie further from one edge or both than is given, and one just inside the true gap may be missed. The edges' error also passes into the formation energies of charged states, and of those with a shallow or localised carrier.", "The chemical potentials rest on energies at 0 K in r²SCAN, by our DFT code, of the elements, the host and any competing phases, each relaxed within its symmetry and searched for lower magnetic states in small cells. Those phases were picked from lists of known and predicted crystals by earlier calculations and learned potentials' estimates, so one may have been missed. Unmeasured cells that seem to be only the host with a little of the guest weren't counted.", "The potentials depend on a compound of which our lists have no measured structure. If it isn't really so stable, the defect would usually cost less.", "At a charge of −4 it has moved so far that it is really an interstitial beside a vacancy."], "on HSE06": ["Our DFT code then relaxed the perfect cell and nine of the defect's structures in HSE06, on the same lattice. The perfect cell's atoms hardly moved. The valence-band top and the gap of 5.77 eV are HSE06's by our DFT code for the crystal's own cell, whose atoms were relaxed likewise, but on a k-mesh and with its symmetry kept. That hardly changed the gap.", "The study in r²SCAN has these doubts. At a charge of −4, but for the move of the conduction-band bottom to HSE06's, electrons are bound hardly more deeply than in the perfect crystal, if at all, and may lie on the host. So that charge isn't counted. Whether a charge more negative than −2 is stable isn't known, since that turns on an energy that this method can't give. The hybrid started only from its structures, so a level beside a charge of −4 isn't settled here either.", "At each structure's end our DFT code searched for a lower electronic state, with the net spin free. The atoms were held in that search, so it can miss a state that is lower only once they have moved. For the states that count it found none more than 0.03 eV lower.", "With r²SCAN, VASP also relaxed the states that are stable or nearly so in a larger supercell, of 168 atoms whose images lie 13.2 Å apart, and corrected them likewise. That changed their energies by +0.13 eV at +3, +0.06 eV at +2, +0.01 eV at +1, −0.03 eV at 0, −0.06 eV at −1, −0.01 eV at −2, +0.01 eV at −3 and +0.01 eV at −4. HSE06 wasn't run in that cell, and its energies at those charges are given the same changes. Any other charge takes the change of the nearest one that was repeated.", "As the Fermi level rises through the gap, the defect's charge seems to go from +2 to 0, then −2, then −4. (+2/0) lies 0.95 eV above the valence-band top and 4.82 eV below the conduction-band bottom. It takes more than one electron at once, but there the charge +1 lies 0.08 eV higher, so near that a negative U isn't shown. (0/−2) lies 4.92 eV above the valence-band top and 0.85 eV below the conduction-band bottom. It takes more than one electron at once (negative U), and there the charge −1 lies 0.25 eV higher. (−2/−4) isn't settled, and came out 5.39 eV above the valence-band top and 0.38 eV below the conduction-band bottom. It takes more than one electron at once (negative U), and there the charge −3 lies 0.15 eV higher.", "Counting from the valence-band top, the study from r²SCAN's energies, in the same gap, has (+2/0) at 1.03 eV; (0/−2) at 5.01 eV; (−2/−4) at 5.42 eV. Not all of that study's levels are settled.", "At a charge of 0, it has 3 Si at 2.16 to 2.19 Å, where N had 3 Si at 1.74 Å, and lies 0.9 Å off the site. At a charge of +2, it has 3 Si at 2.30 to 2.78 Å and 4 N at 2.43 to 2.75 Å, where N had 3 Si at 1.74 Å and 3 N at 2.81 Å, and lies 1.2 Å off the site, and one Si atom has moved 1.0 Å away from the defect's site. At a charge of −2, it has 3 Si at 2.22 Å, where N had 3 Si at 1.74 Å, and lies 0.9 Å off the site, and one Si atom has moved 0.8 Å away from the defect's site. At a charge of −4, it has 4 Si at 2.36 to 2.58 Å and 1 N at 2.82 Å, where N had 3 Si at 1.74 Å, and lies 2.0 Å off the site.", "The defect's own relaxation in HSE06 gained 0.03 eV at +4, 0.02 eV at +3, 0.01 eV at +2, 0.02 eV at +1, 0.00 eV at 0, 0.01 eV at −1, 0.01 eV at −2, 0.00 eV at −3 and 0.01 eV at −4.", "The following capture's numbers are only for information, and aren't settled, since one of its two states isn't counted as stable. At a charge of −2 the defect can capture a hole from the valence-band top, which frees 4.67 eV. The atoms then move, by 2.0 amu^½ Å in mass-weighted distance, and give 1.59 eV to phonons, so the emission peaks at 3.08 eV. Of that relaxation, 0.18 eV is the correction for the cell's size, mostly for the ions' polarisation beyond it. The motion and its forces are only those within the cell. By the forces that set off that motion, the phonons' mean energy is 87 meV, and so the Huang–Rhys factor is 18. That makes the band 0.88 eV wide at half its height in the cold, and 0.91 eV at 300 K. The two states' parabolas cross 1.5 eV up, which is the classical barrier to capture without light. Any error in HSE06's gap passes into these energies. This capture is at the level (−1/−2), 4.67 eV above the valence-band top and 1.10 eV below the conduction-band bottom. That isn't among the levels above, since the state at a charge of −1 misses being stable by 0.25 eV where it comes nearest. In that state, with one unpaired electron, it has 3 Si at 2.20 to 2.22 Å, where N had 3 Si at 1.74 Å, and lies 0.9 Å off the site.", "The search stops at a charge of −4, though the defect may have room for more electrons. So a level may be missing where the Fermi level is high.", "HSE06 often makes so wide a gap too narrow, by a few tenths of an eV or, in the widest, by over 2 eV, so levels may lie further from one edge or both than is given, and one just inside the true gap may be missed.", "At a charge of −4 it has moved so far that it is really an interstitial beside a vacancy."], "on DD-RSH-CAM": ["Our DFT code then relaxed the perfect cell and nine of the defect's structures in DD-RSH-CAM, on the same lattice. The perfect cell's atoms moved by up to 0.01 Å, which gained 0.00 eV, and the defect's structures were given the same moves beforehand. The valence-band top and the gap of 6.87 eV are DD-RSH-CAM's by our DFT code for the crystal's own cell, whose atoms were relaxed likewise, but on a k-mesh and with its symmetry kept. That hardly changed the gap. DD-RSH-CAM's share of exact exchange falls from 100% at short range to 25% at long range, which is the inverse of the crystal's electronic permittivity, and is half way between at 0.3 Å.", "The study in r²SCAN has these doubts. At a charge of −4, but for the move of the conduction-band bottom to HSE06's, electrons are bound hardly more deeply than in the perfect crystal, if at all, and may lie on the host. So that charge isn't counted. Whether a charge more negative than −2 is stable isn't known, since that turns on an energy that this method can't give. The hybrid started only from its structures, so a level beside a charge of −4 isn't settled here either.", "At each structure's end our DFT code searched for a lower electronic state, with the net spin free. The atoms were held in that search, so it can miss a state that is lower only once they have moved. For the states that count it found none more than 0.03 eV lower.", "With r²SCAN, VASP also relaxed the states that are stable or nearly so in a larger supercell, of 168 atoms whose images lie 13.2 Å apart, and corrected them likewise. That changed their energies by +0.13 eV at +3, +0.06 eV at +2, +0.01 eV at +1, −0.03 eV at 0, −0.06 eV at −1, −0.01 eV at −2, +0.01 eV at −3 and +0.01 eV at −4. DD-RSH-CAM wasn't run in that cell, and its energies at those charges are given the same changes. Any other charge takes the change of the nearest one that was repeated.", "As the Fermi level rises through the gap, the defect's charge seems to go from +4 to +3, then +2, then 0, then −2, then −4. (+4/+3) lies 0.28 eV above the valence-band top and 6.59 eV below the conduction-band bottom. (+3/+2) lies 0.37 eV above the valence-band top and 6.50 eV below the conduction-band bottom. (+2/0) lies 1.52 eV above the valence-band top and 5.35 eV below the conduction-band bottom. It takes more than one electron at once, but there the charge +1 lies 0.06 eV higher, so near that a negative U isn't shown. (0/−2) lies 5.63 eV above the valence-band top and 1.24 eV below the conduction-band bottom. It takes more than one electron at once (negative U), and there the charge −1 lies 0.23 eV higher. (−2/−4) isn't settled, and came out 6.27 eV above the valence-band top and 0.60 eV below the conduction-band bottom. It takes more than one electron at once (negative U), and there the charge −3 lies 0.28 eV higher.", "Counting from the valence-band top, the study from r²SCAN's energies, in HSE06's gap of 5.8 eV, has (+2/0) at 1.03 eV; (0/−2) at 5.01 eV; (−2/−4) at 5.42 eV. That puts (+2/0) 4.74 eV, (0/−2) 0.76 eV and (−2/−4) 0.35 eV below HSE06's conduction-band bottom. Not all of that study's levels are settled.", "At a charge of 0, it has 3 Si at 2.15 to 2.20 Å, where N had 3 Si at 1.74 Å, and lies 0.9 Å off the site. At a charge of +2, it has 3 Si at 2.30 to 2.78 Å and 4 N at 2.43 to 2.75 Å, where N had 3 Si at 1.74 Å and 3 N at 2.81 Å, and lies 1.2 Å off the site, and one Si atom has moved 1.0 Å away from the defect's site. At a charge of −2, it has 3 Si at 2.20 to 2.23 Å, where N had 3 Si at 1.74 Å, and lies 0.9 Å off the site, and one Si atom has moved 0.8 Å away from the defect's site. At a charge of +3, with one unpaired electron and 33% of the atoms' spin on one As, it has 4 N at 2.30 to 2.73 Å and 3 Si at 2.46 to 2.75 Å, where N had 3 Si at 1.74 Å and 2 N at 2.81 Å, and lies 1.4 Å off the site, and one Si atom has moved 1.0 Å away from the defect's site. At a charge of +4, it has 2 N at 2.10 Å, where N had 3 Si at 1.74 Å (of which 3 Si are now 2.64 to 2.79 Å away), and lies 1.6 Å off the site, and one Si atom has moved 1.0 Å away from the defect's site.", "The defect's own relaxation in DD-RSH-CAM gained 0.07 eV at +4, 0.04 eV at +3, 0.02 eV at +2, 0.03 eV at +1, 0.01 eV at 0, 0.01 eV at −1, 0.02 eV at −2, 0.02 eV at −3 and 0.02 eV at −4.", "The following capture's numbers are only for information, and aren't settled, since one of its two states isn't counted as stable. At a charge of +2 the defect can capture an electron from the conduction-band bottom, which frees 5.29 eV. The atoms then move, by 2.9 amu^½ Å in mass-weighted distance, and give 1.25 eV to phonons, so the emission peaks at 4.04 eV. Of that relaxation, 0.21 eV is the correction for the cell's size, mostly for the ions' polarisation beyond it. The motion and its forces are only those within the cell. By the forces that set off that motion, the phonons' mean energy is 73 meV, and so the Huang–Rhys factor is 17. That makes the band 0.71 eV wide at half its height in the cold, and 0.75 eV at 300 K. The two states' parabolas cross 3.3 eV up, which is the classical barrier to capture without light. Any error in DD-RSH-CAM's gap passes into these energies. This capture is at the level (+2/+1), 1.58 eV above the valence-band top and 5.29 eV below the conduction-band bottom. That isn't among the levels above, since the state at a charge of +1 misses being stable by 0.06 eV where it comes nearest. In that state, with one unpaired electron and 43% of the atoms' spin on one As, it has 3 Si at 2.23 to 2.51 Å and 2 N at 2.68 Å, where N had 3 Si at 1.74 Å and 2 N at 2.81 Å, and lies 1.0 Å off the site, and one Si atom has moved 0.9 Å away from the defect's site.", "That near the valence-band top, and at so high a charge, (+4/+3) may not lie in the gap at all, given the error of the correction for the cell's size. The search stops at a charge of −4, though the defect may have room for more electrons. So a level may be missing where the Fermi level is high.", "The charge +3 is stable by only 0.04 eV, which is within this method's error, so it may not be stable at all. In the study in r²SCAN, the last hole at a charge of +4 and +3 is bound hardly more deeply, if at all, than one that traps itself in the perfect crystal, which gains 0.16 eV with its self-interaction avoided. So it may belong or pass to the host, and those charges may not be stable.", "No charge more positive than +4 was calculated, though it may reach one, so a level may be missing, and the formation energy too high."]}, "run_times": ["HSE06 single point, with a search for lower states, in our DFT code (84 atoms): 217 s on 8 vCPUs (AMD EPYC).", "HSE06 relaxation, with a search for lower states, in our DFT code (84 atoms): 79 s on 8 vCPUs (AMD EPYC).", "HSE06 band edges of the host in our DFT code (14 atoms): 9 s on 16 vCPUs (AMD EPYC).", "HSE06 relaxation of the host's own cell in our DFT code (14 atoms): 15 s on 8 vCPUs (AMD EPYC).", "HSE06 band edges of the host in our DFT code (14 atoms): 36 s on 8 vCPUs (Intel Xeon).", "HSE06 relaxation, with a search for lower states, in our DFT code, 9 runs (84 atoms): 13 to 38 s each on one H200.", "DD-RSH-CAM single point, with a search for lower states, in our DFT code (84 atoms): 264 s on 8 vCPUs (AMD EPYC).", "DD-RSH-CAM relaxation, with a search for lower states, in our DFT code (84 atoms): 142 s on 8 vCPUs (AMD EPYC).", "DD-RSH-CAM band edges of the host in our DFT code (14 atoms): 12 s on 16 vCPUs (AMD EPYC).", "DD-RSH-CAM relaxation of the host's own cell in our DFT code (14 atoms): 55 s on 8 vCPUs (Intel Xeon).", "DD-RSH-CAM band edges of the host in our DFT code (14 atoms): 49 s on 8 vCPUs (Intel Xeon).", "DD-RSH-CAM relaxation, with a search for lower states, in our DFT code, 9 runs (84 atoms): 20 to 35 s each on one H200.", "HSE06 single point, with a search for lower states, in our DFT code (84 atoms): 19 s on one H200.", "DD-RSH-CAM single point, with a search for lower states, in our DFT code (84 atoms): 17 s on one H200.", "HSE06 single point of a reference in our DFT code, 2 runs (2 atoms): 8 to 65 s each on 8 vCPUs (AMD EPYC).", "r²SCAN single point, with a search for lower states, in our DFT code, 5 runs (84 atoms): 31 to 83 s each on 8 vCPUs (AMD EPYC, Intel Xeon).", "r²SCAN single point of a reference in our DFT code, 2 runs (2 atoms): 3 to 7 s each on 8 vCPUs (AMD EPYC).", "G₀W₀ of the host in our DFT code (14 atoms): 8 s on 16 vCPUs (AMD EPYC).", "G₀W₀ of a doped supercell in our DFT code, 4 runs (84 atoms): 49 to 61 s each on 16 vCPUs (AMD EPYC)."]}